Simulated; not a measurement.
{"formula": "Cu6Au2Ge", "space_group": "P2/m", "property": "relaxed structure and formation energy", "method": {"name": "r²SCAN", "program": "dft", "known_error": "On alloys and other crystals with few anions or none in our tests, it missed measured formation enthalpies by 0.05 eV per atom and volumes by 1.5% on average. Its competing phases and elements may have used any of our builds. Put on one zero, their energies agreed within 0.13 meV per atom in nine of ten, but about one magnetic run in fifty ended in another state."}, "notes": ["A learned potential took the relaxation's first steps, and DFT finished it. No distortion of lower symmetry was looked for, except any that an order of spins or orbitals brings, so the crystal may be unstable against one.", "The values with spin–orbit coupling rest on a further run, with no atom moved. All the others leave it out.", "The hull is built from a list of measured and predicted phases of these elements, in the same method. Most of those were relaxed by a learned potential and then loosely by DFT, which in a few left the potential's cell as it was.", "In our tests the cohesive energies of 22 transition metals missed by 0.4 eV per atom on average, and a compound carries its elements' errors in proportion.", "The states at the Fermi level are averaged over about 0.1 eV.", "A label such as Cu1 counts that element's sites, in the structure's order.", "The formation energy is relative to fcc Cu, fcc Au and diamond Ge.", "Our list of phases has no other structure of this formula, so none was compared."], "values": {"formation_energy_eV_per_atom": 0.055, "energy_above_hull_meV_per_atom": 92, "cohesive_energy_eV_per_atom": 3.73, "band_gap_eV": 0.0, "states_at_fermi_level_per_eV_per_atom": 0.29, "unenhanced_sommerfeld_coefficient_mJ_per_K2_per_mol_of_atoms": 0.69, "density_g_per_cm3": 11.45, "volume_Å3_per_atom": 13.66, "magnetic_order": "none", "formation_energy_with_spin_orbit_eV_per_atom": 0.046, "band_gap_with_spin_orbit_eV": 0.0, "states_at_fermi_level_with_spin_orbit_per_eV_per_atom": 0.3, "dimensions_of_bonding": 3, "is_polar": false, "nearest_neighbours_Å": {"Cu–Ge": 2.37, "Cu–Cu": 2.47, "Cu–Au": 2.63}, "neighbours": {"Cu1": "1 Ge at 2.37 Å, 4 Au (2 at 2.63 and 2 at 2.66 Å) and 6 Cu (2 at 2.64, 1 at 2.65 and 3 at 2.71 Å)", "Cu2": "1 Ge at 2.58 Å, 7 Cu (2 at 2.60, 2 at 2.67 and 3 at 2.71 Å) and 4 Au (2 at 2.73 and 2 at 2.92 Å)", "Cu3": "9 Cu at 2.47 to 2.71 Å, 2 Ge at 2.58 Å and 1 Au at 2.68 Å [anticuboctahedron]", "Au": "9 Cu at 2.63 to 2.92 Å and 3 Au (2 at 2.71 and 1 at 2.73 Å) [anticuboctahedron]", "Ge": "8 Cu (2 at 2.37 and 6 at 2.58 Å) and 2 Ge at 2.71 Å"}, "lowest_mixture_of_other_formulas": [{"formula": "Cu3Au", "space_group": "Pm-3m", "share_of_atoms": 0.889, "formation_energy_eV_per_atom": -0.041, "structure_is_from": "the Materials Project"}, {"formula": "Ge", "share_of_atoms": 0.111}], "energy_above_that_mixture_meV_per_atom": 92}, "structure": {"cell": {"a": 6.279, "b": 2.714, "c": 7.386, "beta": 102.36}, "sites": [["Cu", "2m", 0.0062, 0, 0.6806], ["Cu", "2m", 0.382, 0, 0.2155], ["Cu", "2n", 0.3112, 0.5, 0.9086], ["Au", "2n", 0.2998, 0.5, 0.5439], ["Ge", "1a", 0, 0, 0]], "relaxed_in": "r²SCAN", "before_relaxation": {"source": "a calculated one from the Alexandria database", "space_group": "P2/m", "cell": {"a": 6.332, "b": 2.761, "c": 7.478, "beta": 102.28}, "sites": [["Cu", "2m", 0.0049, 0, 0.6809], ["Cu", "2m", 0.381, 0, 0.2159], ["Cu", "2n", 0.3113, 0.5, 0.9081], ["Au", "2n", 0.2998, 0.5, 0.5444], ["Ge", "1a", 0, 0, 0]]}}, "notes_on_the_results": {"notes": ["No lower state came from starting with parallel spins."]}, "run_times": {"relaxation_and_ground_state": ["The learned potential PET-MAD, first guess at the structure, which DFT may not use (9 atoms): 25 s on 4 vCPUs (AMD EPYC).", "r²SCAN single point, 2 runs (9 atoms): 19 s (72 k-points, spin-polarised) and 19 s (270 k-points, light settings) on 4 vCPUs (Intel Xeon).", "r²SCAN single point, 3 runs (9 atoms): from 13 s (270 k-points, spin-polarised, light settings) to 15 s (720 k-points) on 16 vCPUs (Intel Xeon), summing to 41 s.", "r²SCAN relaxation, 2 runs (9 atoms, 5 steps): 7 s (294 k-points) and 13 s (720 k-points) on 16 vCPUs (AMD EPYC).", "r²SCAN single point with band energies (9 atoms, 360 k-points, bands at 492 k-points): 7 s on 16 vCPUs (AMD EPYC).", "r²SCAN single point with density of states (9 atoms, 180 k-points, 1,440-point k-mesh for the density of states): 8 s on 16 vCPUs (AMD EPYC).", "r²SCAN+SOC single point with density of states (9 atoms, 180 k-points, 1,440-point k-mesh for the density of states): 49 s on 16 vCPUs (Intel Xeon).", "Together these used 38 vCPU-minutes."]}}